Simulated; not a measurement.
{"formula": "SrAgInF6", "space_group": "P4_2nm", "property": "band gap", "method": {"name": "HSE06, without phonons or spin–orbit coupling, but for the values that name the coupling", "program": "dft", "known_error": "In our tests on ten ionic halides to which it gave 4 to 6 eV, HSE06 was 1.1 to 2.6 eV narrower than the measured band gap."}, "values": {"band_gap_eV": 4.12, "gap_type": "indirect", "valence_top_at": "X", "conduction_bottom_at": "Γ", "least_direct_gap_eV": 4.27, "least_direct_gap_at": "Γ", "band_gap_with_spin_orbit_eV": 4.05}, "structure": {"cell": {"a": 5.316, "c": 10.843}, "sites": [["Ag", "2a", 0, 0, 0], ["Sr", "2a", 0, 0, 0.3296], ["In", "2a", 0, 0, 0.6644], ["F", "4c", 0.1816, 0.1816, 0.518], ["F", "4c", 0.1846, 0.1846, 0.8078], ["F", "4c", 0.2235, 0.2235, 0.1696]], "relaxed_in": "r²SCAN", "starting_structure": "a calculated one from the Alexandria database"}, "ground_state": {"method": "r²SCAN", "program": "dft", "energy_above_hull_meV_per_atom": 66, "band_gap_eV": 2.62, "magnetic_order": "none"}, "notes_on_the_results": {"notes": ["The gap with spin–orbit coupling is HSE06's, less the 0.07 eV that the coupling takes from the gap in r²SCAN on this structure."]}, "run_times": {"this_property": ["HSE06 single point with band energies (18 atoms, 75 k-points, bands at 5 k-points): 53 s on 16 vCPUs (AMD EPYC).", "r²SCAN+SOC single point with band energies (18 atoms, 36 k-points, with a search for the band edges over many further k-points): 66 s on 16 vCPUs (AMD EPYC).", "Together these used 32 vCPU-minutes.", "Of these, the runs added for a study of the band edges with spin–orbit coupling (methods run: r²SCAN+SOC) used 18 vCPU-minutes.", "A calculation may also rest on runs that weren't added for it."]}}